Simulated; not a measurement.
{"material": "amorphous Si₆₈B₂₂Mg₁₀ oxide", "family": "silicate glasses and oxynitrides", "design": {"base": "Si", "second": "Mg", "second_percent": 10, "third": "B", "third_percent": 22, "fourth": null, "fourth_percent": 0, "nitrogen": 0}, "nominal_atomic_percent": {"B": 7.89, "Mg": 3.58, "O": 64.16, "Si": 24.37}, "method": "The learned potential PET-MAD-S 1.6 cooled 6 melts of about 101 atoms (starting temperature 4300 to 4500 K) at 120 K/ps, with its pressure corrected to DFT's, to 45% of their starting temperature, and then to 300 K in a few ps. r²SCAN+rVV10 then relaxed each glass's atoms and volume at 0 K. Springs kept the hot anions from pairing. So fast a quench leaves more disorder than a real glass has, and the composition may really crystallise or unmix. VASP then calculated the cells in r²SCAN+rVV10 at one k-point, without spin. A cell counts as relaxed if no force is over 0.15 eV/Å. A learned potential proposes how the ions follow a strain or a field, and directions in which it slides are pinned. That can leave one cell's modulus a fifth too high. The moduli are Voigt's averages, an upper bound. Neighbours are counted within 1.32 times the cation's usual distance to its three nearest anions, and their means are over the cations. The mean bond length averages each kind of bond's median. The formation energy is from the elements' crystals and molecules, whose runs had their own cutoff and k-meshes, with no correction. The electrons' responses are plain r²SCAN's. The spectrum is of independent electrons on a finer mesh, with the empty bands raised by HSE06's shift. Tauc's line is fitted where α is 30,000 to 200,000 per cm, and no gap is given where it ends well below the cells' lowest transitions. The index is at 633 nm, from ε∞ in a finite field, with that spectrum's dispersion.", "check_against_measurements": {"summary": "Against measurements on dense films and bulk glasses of oxides and oxynitrides, this method's mean error, and its root-mean-square error in a change, were: density 1% low and 5% (45 cases); Young's modulus 18% low and 21% (29 cases); index 1% high and 3% (34 cases); dielectric constant κ 3% low and 37% (76 cases); Tauc gap 13% low and 23% (31 cases, and 1 with no value). Over amorphous materials of all sorts, they were 1% high and 2% for 50 bond lengths, and 1% high and 13% for 53 coordination numbers. No formation energy or thermal conductivity was compared.", "properties": {"density": {"bar": "met", "least_change_taken_as_resolved": "12%"}, "Young's modulus": {"bar": "missed, with an error in a change of 21% (23% among films), against a bar of 11% and 64% for predicting no change", "least_change_taken_as_resolved": "26%"}, "refractive index": {"bar": "missed, with an error in a change of 4.1% among films, against a bar of 3.5% and 19% for predicting no change", "least_change_taken_as_resolved": "7%"}, "dielectric constant κ": {"bar": "missed, with an error in a change of 37% (45% among films), against a bar of 15% and 90% for predicting no change", "least_change_taken_as_resolved": "57%"}, "Tauc gap": {"bar": "missed, with an error in a change of 23%, against a bar of 9% and 39% for predicting no change", "least_change_taken_as_resolved": "26%"}, "mean bond length": {"bar": "missed, with an error in a change of 2.7% among films, against a bar of 2% and 22% for predicting no change", "least_change_taken_as_resolved": "4%"}, "mean coordination number": {"bar": "missed, with an error in a change of 13% (15% among films), against a bar of 10% and 69% for predicting no change", "least_change_taken_as_resolved": "17%"}}}, "caution": "Some of these results are doubtful; see the notes after them.", "density_g_per_cm3": {"mean": 2.231, "standard_error": 0.049, "cells": 6}, "youngs_modulus_gpa": {"mean": 54.741, "standard_error": 3.776, "cells": 6}, "refractive_index": {"mean": 1.494, "standard_error": 0.011, "cells": 4}, "static_dielectric_constant": {"mean": 4.34, "standard_error": 0.141, "cells": 4}, "tauc_gap_ev": {"mean": 7.388, "standard_error": 0.038, "cells": 4}, "mean_coordination": {"mean": 3.793, "standard_error": 0.016, "cells": 6}, "mean_bond_length_angstrom": {"mean": 1.617, "standard_error": 0.004, "cells": 6}, "formation_energy_ev_per_atom": {"mean": -2.862, "standard_error": 0.008, "cells": 6}, "reuss_lower_bound_on_youngs_modulus_gpa": 42.083, "neighbours": {"B": {"O": {"number": 2.958, "median_distance_angstrom": 1.367}}, "Mg": {"O": {"number": 4.227, "median_distance_angstrom": 1.987}}, "O": {"B": {"number": 0.366, "median_distance_angstrom": 1.367}, "Mg": {"number": 0.24, "median_distance_angstrom": 1.987}, "Si": {"number": 1.515, "median_distance_angstrom": 1.619}}, "Si": {"O": {"number": 4.0, "median_distance_angstrom": 1.619}}}, "spectrum": {"note": "Near and below the gap it includes the defect states that so fast a quench leaves.", "photon_energy_ev": [6.4, 6.9, 7.4, 7.9, 8.4, 8.9, 9.4, 9.9, 10.4], "epsilon_2": [0.01, 0.026, 0.062, 0.093, 0.185, 0.383, 0.674, 1.084, 1.421]}, "notes_on_the_results": {"known_limit": "Over the 6 cells of amorphous Si₆₈B₂₂Mg₁₀ oxide, 3 of the 48 B atoms have only two neighbours. The learned potential's fast quench often leaves such atoms, so boron's coordination here, and the properties that depend on it, needn't be a real glass's.", "remarks": ["HSE06's highest filled and lowest empty levels at Γ, which may be a defect's, lie 6.38, 6.19, 5.93, 5.78 eV apart in the cells. It puts the six levels on each side of the gap 1.13 eV further apart, on average, than r²SCAN does.", "Tauc's line is fitted to the cells' mean r²SCAN spectrum of independent electrons, raised by that much, where α is 30,000 to 200,000 cm⁻¹. α first reaches 10,000 cm⁻¹ at 7.15 eV and 100,000 cm⁻¹ at 8.95 eV.", "The cells' own indices are 1.478, 1.526, 1.485, 1.487, and those cells' mean density is 2.279 g/cm³."]}, "run_times": ["melt and quench on the learned potential PET-MAD-S 1.6 (with VASP's single points, to correct its pressure), 6 runs (100 to 103 atoms): 2,896 to 5,176 s each on 4 vCPUs (AMD EPYC, Intel Xeon).", "r²SCAN+rVV10 relaxation in VASP, 6 runs (100 to 103 atoms): 237 to 865 s each on 16 vCPUs (AMD EPYC).", "r²SCAN response to a field in VASP, 4 runs (100 to 101 atoms): 877 to 1,529 s each on 16 vCPUs (AMD EPYC).", "r²SCAN response to a field in VASP (again, by damped steps, as the Born charges had missed their sum rule), 2 runs (100 atoms): 1,401 to 1,420 s each on 16 vCPUs (AMD EPYC).", "r²SCAN+rVV10 force constants in VASP, 4 runs (100 to 101 atoms): 401 to 735 s each on 16 vCPUs (AMD EPYC).", "r²SCAN+rVV10 elastic constants in VASP, 6 runs (100 to 103 atoms): 669 to 1,370 s each on 16 vCPUs (AMD EPYC).", "HSE06 levels in VASP, 4 runs (100 to 101 atoms): 94 to 165 s each on 16 vCPUs (AMD EPYC, Intel Xeon).", "r²SCAN optical spectrum in VASP, 4 runs (100 to 101 atoms): 398 to 661 s each on 16 vCPUs (AMD EPYC, Intel Xeon)."]}